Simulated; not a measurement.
{"formula": "Y5GeSe5", "space_group": "C2/m", "property": "Bader charges", "method": {"name": "r²SCAN+rVV10, with Bader's analysis of the density", "program": "our DFT code", "known_error": "In our tests on over 100 crystals, our DFT code's and VASP's mean charges of an element differed by 0.01 e in the median, and by about 0.3 e at most, in perchlorates, where our DFT code's match a calculation with all the electrons."}, "notes": ["Sites are numbered by element in the order of the structure's list, and are given only where an element's atoms differ by 0.05 e or more.", "A Bader charge is not an oxidation state: in a salt it's usually smaller, and in an alloy it also counts how the atoms share the space.", "Our own script averages the atoms' charges, and gives any maximum of the density on a bond between two like atoms of a non-metal or metalloid to those atoms.", "Electrons between the atoms, as in an electride, count as an atom's unless the density has a maximum there."], "values": {"mean_charges_e": {"Y": 1.83, "Ge": -2.12, "Se": -1.41}, "charges_of_unlike_sites_e": {"Y1": 1.79, "Y2": 1.84, "Y3": 1.84, "Se1": -1.35, "Se2": -1.42, "Se3": -1.42}, "mean_basin_volumes_Å3": {"Y": 15.6, "Ge": 34.3, "Se": 34.8}}, "structure": {"cell": {"a": 12.917, "b": 5.745, "c": 8.133, "beta": 108.43}, "sites": [["Y", "2a", 0, 0, 0], ["Y", "4i", 0.3376, 0, 0.6692], ["Y", "4i", 0.3407, 0, 0.1708], ["Ge", "2b", 0, 0.5, 0], ["Se", "2d", 0, 0.5, 0.5], ["Se", "4i", 0.1701, 0, 0.3344], ["Se", "4i", 0.1696, 0, 0.8358]], "relaxed_in": "r²SCAN+rVV10", "starting_structure": "a calculated one from the Alexandria database"}, "ground_state": {"method": "r²SCAN+rVV10", "program": "our DFT code", "energy_above_hull_meV_per_atom": 0, "magnetic_order": "none"}, "run_times": {"this_property": ["Our DFT code, r²SCAN+rVV10 single point with Bader charges (11 atoms, 288 k-points): 18 s on 16 vCPUs (AMD EPYC)."]}}